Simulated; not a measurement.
{"formula": "C2H9Cl2NNiO4", "space_group": "P2_1", "property": "Bader charges", "method": {"name": "r²SCAN+U+rVV10 (U = 2.4 eV on Ni), with Bader's analysis of the density", "program": "our DFT code", "known_error": "In our tests on over 100 crystals, our DFT code's and VASP's mean charges of an element differed by 0.01 e in the median, and by about 0.3 e at most, in perchlorates, where our DFT code's match a calculation with all the electrons."}, "notes": ["Sites are numbered by element in the order of the structure's list, and are given only where an element's atoms differ by 0.05 e or more.", "A Bader charge is not an oxidation state: in a salt it's usually smaller, and in an alloy it also counts how the atoms share the space.", "Our own script averages the atoms' charges, and gives any maximum of the density on a bond between two like atoms of a non-metal or metalloid to those atoms.", "The remaining notes are on the crystal's structure and ground state.", "In our tests on oxides of divalent Mn or Ni, the gap in r²SCAN with a U was mostly too narrow, by up to 1.8 eV.", "r²SCAN+U+rVV10 can choose the wrong magnetic order, or give one to a crystal that really has none."], "caution": "The crystal's structure or ground state is in some doubt; see the notes after the results.", "values": {"mean_charges_e": {"N": -1.12, "H": 0.47, "Ni": 1.35, "C": 1.0, "O": -1.24, "Cl": -0.72}, "charges_of_unlike_sites_e": {"H1": 0.48, "H2": 0.62, "H3": 0.61, "H4": 0.48, "H5": 0.48, "H6": 0.14, "H7": 0.61, "H8": 0.13, "H9": 0.64, "C1": 0.25, "C2": 1.74}, "mean_basin_volumes_Å3": {"N": 12.3, "H": 2.9, "Ni": 9.3, "C": 6.5, "O": 15.4, "Cl": 28.8}}, "structure": {"cell": {"a": 8.127, "b": 5.372, "c": 8.282, "beta": 90.51}, "sites": [["N", "2a", 0.1594, 0, 0.3622], ["H", "2a", 0.0751, 0.8752, 0.3153], ["H", "2a", 0.0978, 0.5261, 0.0325], ["H", "2a", 0.1217, 0.6845, 0.8746], ["H", "2a", 0.1298, 0.1749, 0.3211], ["H", "2a", 0.1452, 0.0004, 0.4855], ["H", "2a", 0.3479, 0.7323, 0.3417], ["H", "2a", 0.373, 0.8124, 0.7188], ["H", "2a", 0.4156, 1.0337, 0.3922], ["H", "2a", 0.4704, 0.9071, 0.8729], ["Ni", "2a", 0.2866, 0.2529, 0.8371], ["C", "2a", 0.3292, 0.9293, 0.3167], ["C", "2a", 0.3623, 0.9849, 0.1411], ["O", "2a", 0.1671, 0.5479, 0.938], ["O", "2a", 0.2547, 0.1048, 0.0639], ["O", "2a", 0.4304, 0.9563, 0.7646], ["O", "2a", 0.5032, 0.4129, 0.9178], ["Cl", "2a", 0.0374, 0.0185, 0.7503], ["Cl", "2a", 0.2716, 0.4719, 0.5897]], "relaxed_in": "r²SCAN+U+rVV10 (U = 2.4 eV on Ni)", "starting_structure": "a measured one from the Crystallography Open Database"}, "ground_state": {"method": "r²SCAN+U+rVV10", "program": "our DFT code", "energy_above_hull_meV_per_atom": 66, "magnetic_order": "ferromagnetic", "kind_of_order_is_decided_in_this_method": false}, "notes_on_the_results": {"notes": ["The remaining notes are on the crystal's structure and ground state.", "The magnetic order is undecided, since the lowest states are too close to rank with confidence.", "The gap depends on the order: in r²SCAN+U+rVV10 and on the same k-points, another state, with opposed spins and no net moment, has a gap that is 0.09 eV wider."]}, "run_times": {"this_property": ["Our DFT code, r²SCAN+U+rVV10 single point with Bader charges (38 atoms, 120 k-points, spin-polarised): 1.8 min on 16 vCPUs (AMD EPYC)."]}}